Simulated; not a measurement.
{"formula": "PdAg6", "space_group": "R-3m", "property": "relaxed structure and formation energy", "method": {"name": "r²SCAN", "program": "dft", "known_error": "On alloys and other crystals with few anions or none in our tests, it missed measured formation enthalpies by 0.05 eV per atom and volumes by 1.5% on average. Its competing phases and elements may have used any of our builds. Put on one zero, their energies agreed within 0.13 meV per atom in nine of ten, but about one magnetic run in fifty ended in another state."}, "notes": ["A learned potential took the relaxation's first steps, and DFT finished it. No distortion of lower symmetry was looked for, except any that an order of spins or orbitals brings, so the crystal may be unstable against one.", "The hull is built from a list of measured and predicted phases of these elements, in the same method. Most of those were relaxed by a learned potential and then loosely by DFT, which in a few left the potential's cell as it was.", "In our tests the cohesive energies of 22 transition metals missed by 0.4 eV per atom on average, and a compound carries its elements' errors in proportion.", "The states at the Fermi level are averaged over about 0.1 eV.", "A label such as Ag1 counts that element's sites, in the structure's order.", "The formation energy is relative to fcc Pd (ferromagnetic in r²SCAN, unlike the real metal; the moments lower that metal by about 10 meV per Pd atom) and fcc Ag.", "Our list of phases has no other structure of this formula, so none was compared."], "caution": "Some of these results are doubtful; see the notes after them.", "values": {"formation_energy_eV_per_atom": -0.009, "energy_above_hull_meV_per_atom": 36, "cohesive_energy_eV_per_atom": 3.05, "band_gap_eV": 0.0, "states_at_fermi_level_per_eV_per_atom": 0.24, "unenhanced_sommerfeld_coefficient_mJ_per_K2_per_mol_of_atoms": 0.56, "density_g_per_cm3": 10.51, "volume_Å3_per_atom": 17.01, "magnetic_order": "none", "dimensions_of_bonding": 3, "is_polar": false, "nearest_neighbours_Å": {"Ag–Ag": 2.78, "Pd–Ag": 2.79}, "neighbours": {"Pd": "14 Ag (2 at 2.79, 6 at 2.80 and 6 at 3.23 Å)", "Ag1": "1 Pd at 2.79 Å and 13 Ag (7 at 2.81 to 2.83 and 6 at 3.23 to 3.26 Å)", "Ag2": "11 Ag (5 at 2.78 to 2.83 and 6 at 3.23 to 3.24 Å) and 3 Pd at 2.80 Å", "Ag3": "11 Ag (8 at 2.78 to 2.86 and 3 at 3.26 Å) and 3 Pd at 3.23 Å"}, "lowest_mixture_of_other_formulas": [{"formula": "PdAg7", "space_group": "Fm-3m", "share_of_atoms": 0.571, "formation_energy_eV_per_atom": -0.039, "structure_is_from": "Alexandria"}, {"formula": "PdAg5", "space_group": "Cmmm", "share_of_atoms": 0.429, "formation_energy_eV_per_atom": -0.052, "structure_is_from": "Alexandria"}], "energy_above_that_mixture_meV_per_atom": 36}, "structure": {"cell": {"a": 4.581, "c": 19.654}, "sites": [["Pd", "3a", 0, 0, 0], ["Ag", "6c", 0, 0, 0.142], ["Ag", "6c", 0, 0, 0.2858], ["Ag", "6c", 0, 0, 0.4273]], "relaxed_in": "r²SCAN", "before_relaxation": {"source": "a calculated one from the Alexandria database", "space_group": "R-3m", "cell": {"a": 4.637, "c": 19.845}, "sites": [["Pd", "3a", 0, 0, 0], ["Ag", "6c", 0, 0, 0.1419], ["Ag", "6c", 0, 0, 0.2858], ["Ag", "6c", 0, 0, 0.4274]]}}, "notes_on_the_results": {"notes": ["In a separate calculation of its elastic constants at 0 K, a strain lowered the structure's energy, so it came out mechanically unstable. These values are for it undistorted.", "The relaxed crystal is itself among the listed phases, one from Alexandria.", "No lower state came from starting with parallel or opposed spins."]}, "run_times": {"relaxation_and_ground_state": ["The learned potential PET-MAD, first guess at the structure, which DFT may not use (7 atoms): 14 s on 4 vCPUs (Intel Xeon).", "r²SCAN single point, 11 runs: from 3 s (7 atoms, 338 k-points, light settings) to 73 s (14 atoms, 160 k-points, spin-polarised, light settings) on 4 vCPUs, summing to 2.9 min.", "r²SCAN relaxation, 2 runs (7 atoms, 4 steps): 14 s (864 k-points) and 17 s (320 k-points) on 4 vCPUs.", "r²SCAN single point with band energies (7 atoms, 392 k-points, bands at 168 k-points): 20 s on 4 vCPUs (Intel Xeon Platinum 8488C).", "Together these used 16 vCPU-minutes."]}}